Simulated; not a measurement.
{"formula": "Ba2Ir2InSn3", "space_group": "Cm", "property": "Mössbauer parameters", "of": {"nucleus": "193Ir"}, "method": {"name": "r²SCAN", "program": "dft", "known_error": "These runs use's own PAW data, which differ from the ground state's."}, "notes": ["Spin–orbit coupling is left out, which can move the gradients at and beside Ir, In and Sn. In our tests it moved some heavy elements' by next to nothing, and Bi's in Bi₂Se₃ by over half.", "Where the asymmetry is near 1, the signs and Vzz's axis say little."], "structure": {"cell": {"a": 12.491, "b": 4.422, "c": 7.753, "beta": 90.25}, "sites": [["Ba", "2a", 0, 0, 0], ["Ba", "2a", 0.1048, 0, 0.5031], ["Ir", "2a", 0.271, 0, 0.9985], ["Ir", "2a", 0.8311, 0, 0.5092], ["In", "2a", 0.3868, 0, 0.3053], ["Sn", "2a", 0.3843, 0, 0.6958], ["Sn", "2a", 0.7177, 0, 0.809], ["Sn", "2a", 0.7231, 0, 0.2009]], "relaxed_in": "r²SCAN", "starting_structure": "a calculated one from the Open Quantum Materials Database"}, "values": {"sites": {"Ir1": {"isomer_shift_mm_per_s": -0.1, "quadrupole_splitting_mm_per_s": -2.08, "Vzz_1e21_V_per_m2": -12.6, "asymmetry": 0.65, "Vzz_axis": "along b"}, "Ir2": {"isomer_shift_mm_per_s": -0.05, "quadrupole_splitting_mm_per_s": 1.56, "Vzz_1e21_V_per_m2": 9.17, "asymmetry": 0.82, "Vzz_axis": "at 53° to its shortest bond (to Sn)"}}, "mean_isomer_shift_mm_per_s": -0.08}, "ground_state": {"method": "r²SCAN", "program": "dft", "energy_above_hull_meV_per_atom": 4, "magnetic_order": "none"}, "notes_on_the_results": {"notes": ["The parameters are for atoms at rest. Velocities are for the γ ray of 73 keV. The splitting has the sign of eQVzz, for the ground level's tabulated quadrupole moment Q of +751 mb (Stone, IAEA, INDC(NDS)-0833, 2021). A site's number counts its element's sites in the structure's order.", "By Löwdin's projections in the DFT code, Ir1's d orbitals hold 8.23 electrons, and dxy + dx²−y² − (dxz + dyz)/2 − dz² is +0.02, with z along the axis of Vzz; Ir2's d orbitals hold 8.24 electrons, and dxy + dx²−y² − (dxz + dyz)/2 − dz² is −0.10, with z along the axis of Vzz. These counts move charge from anions to cations, so they compare only between sites with like neighbours, and to about 0.03 electron. A positive imbalance makes Vzz more positive, but uneven p orbitals, which aren't counted, often outweigh it.", "The isomer shift is against Ir metal, from the density at the nucleus by a straight line that is fitted to the measured shifts of 7 sites. So few sites make the known error itself unsure, and five of them are complex ions, which we calculated in salts of our own choice."]}, "run_times": {"this_property": ["r²SCAN single point with electric field gradients (8 atoms, 1,920 k-points): 2.0 min on 16 vCPUs (Intel Xeon).", "r²SCAN single point with electric field gradients on a coarser k-mesh as a check (8 atoms, 864 k-points): 1.9 min on 4 vCPUs (Intel Xeon).", "r²SCAN single point (8 atoms, 432 k-points): 20 s on 16 vCPUs (AMD EPYC).", "Together these used 45 vCPU-minutes."]}}